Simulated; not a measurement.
{"formula": "C4H5F2NO2", "space_group": "P2_1/c", "property": "spin–orbit splittings at the band edges", "method": {"name": "r²SCAN with spin–orbit coupling", "program": "dft", "known_error": "In our tests on 11 semiconductors with no atom heavier than tellurium, r²SCAN's split-off energies were typically 5% under the measured ones (in Carrier and Wei, arXiv:cond-mat/0403409), while its gaps are usually too narrow, and its spin splittings have had only one test against measurement (Sakano et al., arXiv:1205.3005)."}, "notes": ["The bands, and so the gap, were made self-consistent with spin–orbit coupling, with no atom moved.", "The crystal has an inversion, which with time reversal keeps every level twofold, so no band's spins are split.", "The remaining notes are on the crystal's structure and ground state.", "In a crystal of molecules, the gap in r²SCAN+rVV10 was typically 35 to 45% narrower than by G₀W₀ in our tests."], "structure": {"cell": {"a": 9.076, "b": 5.117, "c": 10.502, "beta": 94.87}, "sites": [["C", "4e", 0.1296, 0.1715, 0.1457], ["C", "4e", 0.2329, -0.0179, 0.5117], ["C", "4e", 0.2765, 0.5128, 0.2492], ["C", "4e", 0.3443, 0.5546, 0.1248], ["H", "4e", 0.0765, 0.2159, 0.9584], ["H", "4e", 0.1677, 0.6973, 0.9997], ["H", "4e", 0.19, 0.6582, 0.2588], ["H", "4e", 0.29, 0.0157, 0.4262], ["H", "4e", 0.3608, 0.5202, 0.3292], ["O", "4e", 0.0521, 0.5226, 0.6581], ["O", "4e", 0.2137, 0.2444, 0.7495], ["N", "4e", 0.1387, 0.2039, 0.5342], ["F", "4e", 0.4026, 0.6998, 0.6214], ["F", "4e", 0.4595, 0.1177, 0.6178]], "relaxed_in": "r²SCAN+rVV10", "starting_structure": "a measured one from the Crystallography Open Database"}, "values": {"r²SCAN_gap_without_the_coupling_eV": 6.1, "r²SCAN_gap_with_the_coupling_eV": 6.1, "valence_top_at": "Γ", "conduction_bottom_at": "Γ", "valence_spin_splitting_meV": 0, "valence_spin_splitting_coefficient_α_eV_Å": 0, "conduction_spin_splitting_meV": 0, "conduction_spin_splitting_coefficient_α_eV_Å": 0}, "ground_state": {"method": "r²SCAN+rVV10", "program": "dft", "energy_above_hull_meV_per_atom": 249, "magnetic_order": "none"}, "notes_on_the_results": {"notes": ["Without the coupling, neither edge is a threefold level that lies clear of the other bands, so no split-off energy is given.", "The remaining notes are on the crystal's structure and ground state.", "Its volume ends 9% smaller than in the measured structure from which it began. The calculation leaves out thermal and zero-point expansion."]}, "run_times": {"this_property": ["r²SCAN single point, 2 runs (56 atoms): 4 s (24 k-points) and 21 s (80 k-points) on 16 vCPUs.", "r²SCAN single point with band energies, 2 runs (56 atoms, 24 k-points): 5 s (bands at 5 k-points) and 39 s (bands at 72 k-points) on 16 vCPUs.", "r²SCAN+SOC single point with band energies (56 atoms, 24 k-points, with a search for the band edges over many further k-points): 17 s on 16 vCPUs (AMD EPYC).", "Together these used 23 vCPU-minutes."]}}